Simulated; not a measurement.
{"formula": "FeZr2S4", "space_group": "Cm", "property": "phonon spectrum", "method": {"name": "harmonic phonons by finite displacements in r²SCAN", "program": "The DFT code for the forces and phonopy 4.13 for the dynamical matrices, with our own scripts for the force constants, their interpolation and the sums", "known_error": "In our tests of r²SCAN on magnetic insulators, mostly with a U, the highest optical frequency at Γ, without any longitudinal shift, was typically 1% from the measured one and at worst 35% (17 crystals), and the entropy, which lacks the spins' part, up to 22% too low (4). Those tests had phonopy's usual interpolation, and not this one, which hasn't been tested against measurement. It's least sure for the softest sound waves, which it can make too stiff or too soft, and so for the displacements, above all in layers, chains or molecules."}, "notes": ["The force constants are from frozen waves at 8 distinct wavevectors, on a superlattice that is at least 7 Å across.", "Its magnetic state has less symmetry than its space group, as has any distortion that comes with it, which can split modes, and where it makes two kinds of one named point, the softer is listed.", "The LO–TO splitting is from Born charges and ε∞ found by perturbation theory with PBEsol+U, on the crystal as relaxed in PBEsol+U, with a U of 3.5 eV on Fe, so the longitudinal modes and the highest frequency are less sure than the rest.", "The optical frequencies at Γ are without the shift of the longitudinal modes.", "On a superlattice under 10 Å across the displacements may be off by 5% or more, since it has few of the long waves on which they rest.", "The sums over the modes are given whether or not the crystal survives to each temperature, and leave out anharmonicity, thermal expansion and the spins' part.", "An instability between the calculated wavevectors could be missed, as could a weak one to a uniform strain.", "The Debye temperature is that of a Debye spectrum with the same mean frequency, and can lie far from the usual one, which rests on the sound waves.", "Wavevectors q are in the reciprocal axes of the conventional cell.", "The remaining notes are on the crystal's structure and ground state.", "r²SCAN's large moments can open a gap in a chalcogenide or pnictide of Fe, Co or Ni that is really a metal, as FeSe is, though a real gap may also be over twice as wide.", "r²SCAN can choose the wrong magnetic order, or give one to a crystal that really has none.", "r²SCAN puts the magnetic metals Cr, Fe and Co too low in energy beside many of their compounds, so this crystal's energy above the hull may be too high."], "caution": "The crystal's structure or ground state is in some doubt; see the notes after the results.", "structure": {"cell": {"a": 13.494, "b": 3.693, "c": 6.325, "beta": 117.74}, "sites": [["Fe", "2a", 0, 0, 0], ["Zr", "2a", 0.1819, 0, 0.859], ["Zr", "2a", 0.6765, 0, 0.3302], ["S", "2a", 0.0573, 0, 0.3978], ["S", "2a", 0.3055, 0, 0.3041], ["S", "2a", 0.5501, 0, 0.8729], ["S", "2a", 0.8042, 0, 0.804]], "relaxed_in": "r²SCAN", "starting_structure": "a calculated one from the Materials Project"}, "values": {"has_imaginary_modes": false, "highest_frequency_cm-1": 403, "optical_frequencies_at_gamma_cm-1": [113, 114, 144, 154, 172, 214, 219, 233, 233, 252, 266, 283, 292, 316, 328, 355, 367, 391], "highest_longitudinal_frequency_at_gamma_cm-1": 393, "frequencies_at_zone_boundary_cm-1": {"q = (1, 0, 0)": [39, 41, 99, 117, 121, 149, 153, 167, 188, 216, 231, 236, 251, 270, 276, 288, 316, 336, 365, 377, 390], "q = (0, 0, 1/2)": [58, 70, 87, 89, 120, 137, 158, 181, 208, 222, 236, 251, 259, 265, 279, 286, 317, 331, 351, 372, 392], "q = (1, 0, 1/2)": [74, 79, 94, 95, 118, 147, 154, 186, 206, 210, 233, 250, 253, 265, 278, 285, 324, 331, 353, 373, 392], "q = (1/2, 1/2, 1/2)": [103, 108, 124, 127, 142, 146, 152, 180, 194, 232, 237, 249, 257, 272, 278, 290, 328, 337, 350, 359, 398], "q = (1/2, 1/2, 0)": [105, 110, 123, 137, 140, 151, 159, 184, 198, 238, 241, 248, 263, 272, 274, 282, 321, 340, 345, 357, 402]}, "dispersion_cm-1": {"(ζ, 0, 0)": {"ζ = 0": [0, 0, 0, 113, 114, 145, 154, 172, 214, 219, 233, 233, 252, 266, 283, 293, 316, 328, 362, 367, 391], "ζ = 1/4*": [17, 18, 36, 114, 115, 145, 153, 171, 214, 216, 233, 233, 252, 266, 282, 292, 316, 329, 362, 369, 391], "ζ = 1/2*": [30, 31, 67, 115, 117, 147, 151, 169, 207, 215, 232, 234, 252, 267, 280, 290, 316, 332, 364, 372, 391], "ζ = 3/4*": [37, 39, 90, 116, 120, 150, 150, 168, 195, 215, 231, 236, 251, 269, 278, 288, 316, 335, 365, 375, 390], "ζ = 1": [39, 41, 99, 117, 121, 149, 153, 167, 188, 216, 231, 236, 251, 270, 276, 288, 316, 336, 365, 377, 390]}, "(0, ζ, 0)": {"ζ = 0": [0, 0, 0, 113, 114, 144, 159, 171, 219, 223, 233, 239, 266, 268, 283, 292, 316, 327, 355, 367, 393], "ζ = 1/4*": [59, 78, 119, 124, 137, 150, 164, 173, 210, 225, 238, 249, 259, 262, 282, 285, 322, 332, 347, 361, 398], "ζ = 1/2*": [105, 109, 124, 138, 139, 151, 160, 183, 200, 238, 240, 248, 264, 272, 274, 283, 321, 340, 345, 357, 402], "ζ = 3/4*": [82, 96, 114, 121, 134, 150, 167, 174, 195, 228, 243, 249, 260, 263, 276, 282, 326, 331, 349, 363, 397], "ζ = 1": [39, 41, 99, 117, 121, 149, 153, 167, 188, 216, 231, 236, 251, 270, 276, 288, 316, 336, 365, 377, 390]}, "(0, 0, ζ)": {"ζ = 0": [0, 0, 0, 114, 116, 151, 154, 174, 214, 219, 233, 250, 252, 266, 283, 292, 319, 329, 358, 369, 391], "ζ = 1/8*": [22, 23, 42, 111, 113, 150, 154, 176, 213, 220, 234, 251, 252, 266, 282, 291, 319, 328, 357, 370, 391], "ζ = 1/4*": [40, 44, 77, 104, 106, 145, 156, 180, 211, 220, 235, 252, 255, 265, 281, 289, 318, 328, 355, 371, 391], "ζ = 3/8*": [53, 61, 90, 95, 111, 140, 157, 181, 209, 221, 236, 251, 258, 265, 280, 287, 318, 330, 352, 371, 392], "ζ = 1/2": [58, 70, 87, 89, 120, 137, 158, 181, 208, 222, 236, 251, 259, 265, 279, 286, 317, 331, 351, 372, 392]}}, "density_of_states": {"bin_width_cm-1": 25, "percent_of_modes": [0, 1, 2, 5, 10, 8, 7, 6, 5, 12, 10, 9, 3, 9, 7, 4, 1]}, "mean_frequency_cm-1": 228, "mean_frequency_by_element_cm-1": {"Fe": 197, "Zr": 159, "S": 270}, "debye_temperature_of_the_mean_frequency_K": 436, "widest_gap_cm-1": 23, "branch_groups": [{"branches": 16, "range_cm-1": [0, 293], "kinetic_energy_percent": {"S": 49, "Zr": 35, "Fe": 16}}, {"branches": 4, "range_cm-1": [316, 377], "kinetic_energy_percent": {"S": 83}}, {"branches": 1, "range_cm-1": [390, 403], "kinetic_energy_percent": {"S": 82, "Fe": 16}}], "zero_point_energy_meV_per_atom": 42.3, "vibrational_free_energy_meV_per_atom": {"50 K": 42, "100 K": 40, "200 K": 27, "298 K": 4, "600 K": -108, "1000 K": -314}, "vibrational_entropy_J_per_K_mol_atoms": {"50 K": 1.8, "100 K": 7.1, "200 K": 18.2, "298 K": 26.6, "600 K": 43.0, "1000 K": 55.5}, "isochoric_heat_capacity_J_per_K_mol_atoms": {"50 K": 4.2, "100 K": 11.8, "200 K": 19.7, "298 K": 22.3, "600 K": 24.2, "1000 K": 24.7}, "isochoric_specific_heat_at_298_K_J_per_g_K": 0.426, "mean_on_site_force_constant_N_per_m": {"Fe": 151, "Zr": 165, "S": 149}, "rms_displacement_along_one_axis_at_298_K_Å": {"Fe": 0.082, "Zr": 0.079, "S": 0.081}, "rms_displacement_along_one_axis_at_0_K_Å": {"Fe": 0.043, "Zr": 0.038, "S": 0.048}, "rms_displacement_by_axis_at_298_K_Å": {"Fe": {"a": 0.079, "b": 0.081, "c": 0.086}, "Zr": {"a": 0.083, "b": 0.075, "c": 0.077}, "S": {"a": 0.081, "b": 0.081, "c": 0.081}}}, "ground_state": {"method": "r²SCAN", "program": "dft", "energy_above_hull_meV_per_atom": 25, "magnetic_order": "antiferromagnetic"}, "notes_on_the_results": {"notes": ["For the interpolation, each force constant, apart from the dipoles' part, which is summed by Ewald's method, is shared among its pair's periodic images, with weights that fall as the seventh power of their distance, and the shares are then adjusted to meet Born and Huang's conditions of rotational invariance and zero stress. That leaves the modes at the superlattice's own wavevectors as they were calculated.", "The zone's boundary is listed only where a wave doubles the cell. The softest mode there has 54% of its kinetic energy on Zr, 32% on S and 14% on Fe, and moves the atoms mostly along c.", "The forces are those of its calculated antiferromagnetic order at 0 K.", "The dispersion's lines are in the reciprocal axes of the conventional cell, and run from Γ up to the wave that doubles the primitive cell. A point with * is interpolated, which is least sure for the lowest branches, and can make a real mode imaginary, or an imaginary one real. At ζ = 0 the longitudinal modes have their shift for that direction. On a superlattice under 10 Å across, a low mode with * can be off by half or more, as one was in our test of HfVGe. The moments make some equivalent directions unlike. Each line is only one of those, and its indices don't say which.", "The remaining notes are on the crystal's structure and ground state.", "Learned potentials relaxed some other structures of this formula and put them higher, and DFT didn't calculate them, so one may still be lower.", "A non-collinear magnetic order, of which none was calculated, is likely to be lower."]}, "run_times": {"this_property": ["r²SCAN single point, 190 runs (spin-polarised): from 28 s (14 atoms, 216 k-points) to 1.8 min (28 atoms, 108 k-points) on 16 vCPUs (AMD EPYC), summing to 3.3 h.", "PBEsol+U single point, 10 runs (14 atoms, spin-polarised): from 10 s (3×3×3 k-mesh, light settings) to 40 s (48 k-points) on 4 vCPUs (AMD EPYC), summing to 4.2 min.", "PBEsol+U single point, 2 runs (14 atoms, spin-polarised): 32 s (192 k-points) and 33 s (180 k-points) on 16 vCPUs (AMD EPYC).", "PBEsol+U search for the lowest filling of the orbitals, 2 runs (14 atoms, 12 k-points, spin-polarised, light settings): 7 to 26 s each on 4 vCPUs (AMD EPYC).", "PBEsol+U relaxation (14 atoms, 72 k-points, spin-polarised, 6 steps): 30 s on 16 vCPUs (AMD EPYC).", "PBEsol+U single point with band energies, 3 runs (14 atoms, 180 k-points, spin-polarised): from 34 s (bands at 15 k-points) to 54 s (bands at 260 k-points) on 16 vCPUs (AMD EPYC), summing to 2.0 min.", "PBEsol+U DFPT permittivity and Born charges with their ground state (14 atoms, 180 k-points, further k-points of its own for the field's response, spin-polarised): 5.0 min on 16 vCPUs (AMD EPYC).", "phonopy, phonon spectrum and thermal properties from given force constants (7 atoms): 3 s on 4 vCPUs (Intel Xeon).", "phonopy, phonon spectrum and thermal properties from given force constants (7 atoms): 20 s on 1 vCPU (Intel Xeon).", "phonopy, phonon density of states from given force constants (7 atoms): 8 s on 1 vCPU (Intel Xeon).", "phonopy, phonon dispersion from given force constants (7 atoms): 1 s on 1 vCPU (Intel Xeon).", "Together these used 56 vCPU-hours."]}}